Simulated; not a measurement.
{"formula": "La5SnBi4", "space_group": "I4/m", "property": "plasma frequency and Fermi velocity", "method": {"name": "r²SCAN+rVV10", "program": "The DFT code and BoltzTraP2 26.3.1", "known_error": "In our tests on 28 metals, its plasma frequencies missed the measured ones by 13% in the median and were mostly too high, most of all in the magnets Fe and FeSn, at 1.7 and 2.6 times the measured."}, "notes": ["BoltzTraP2 interpolated the bands from 282 irreducible k-points. The sums over the Fermi surface are at 300 K, without spin–orbit coupling. The plasma frequency is Drude's, unscreened. All electrons are taken to have one mean free path λ, which isn't calculated. Correlations that make electrons heavier are left out."], "values": {"plasma_frequency_eV": 2.44, "rms_fermi_velocity_1e5_m_per_s": 4.02, "resistivity_times_mean_free_path_1e-16_ohm_m2": 36.4, "lowest_plasma_frequency_eV": 2.19, "highest_plasma_frequency_eV": 2.86, "resistivity_times_mean_free_path_along_best_axis_1e-16_ohm_m2": 25.6, "resistivity_times_mean_free_path_along_worst_axis_1e-16_ohm_m2": 46.0}, "structure": {"cell": {"a": 10.458, "c": 6.6}, "sites": [["La", "2a", 0, 0, 0], ["La", "8h", 0.201, 0.3997, 0], ["Sn", "2b", 0, 0, 0.5], ["Bi", "8h", 0.0988, 0.6996, 0]], "relaxed_in": "r²SCAN+rVV10", "starting_structure": "a calculated one from the Alexandria database"}, "ground_state": {"method": "r²SCAN+rVV10", "program": "dft", "energy_above_hull_meV_per_atom": 59, "magnetic_order": "none"}, "notes_on_the_results": {"notes": ["The plasma frequency is 2.19 eV in the ab plane and 2.86 along c, with a root mean square of 2.44. On their own k-mesh, these sums have 0.51 states per eV and atom at the Fermi level.", "The resistivity times λ is 46.0 × 10⁻¹⁶ Ω m² in the ab plane and 25.6 along c, with a harmonic mean of 36.4."]}, "run_times": {"this_property": ["r²SCAN+rVV10 single point with band energies, 5 runs (10 atoms, 160 k-points): from 9 s (bands at 94 k-points) to 35 s (bands at 320 k-points) on 16 vCPUs, summing to 1.8 min.", "BoltzTraP2, band interpolation and Boltzmann transport, 3 runs (10 atoms, 6 bands): from 2 s (42 irreducible k-points) to 3 s (282 irreducible k-points) on 4 vCPUs (Intel Xeon), summing to 7 s.", "Together these used 30 vCPU-minutes."]}}